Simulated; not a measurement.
{"formula": "SrSnO3", "space_group": "C2/c", "property": "refractive index and optical absorption", "method": {"name": "r²SCAN by independent particles, moved to HSE06's gap, without excitons, local fields, phonons or spin–orbit coupling", "program": "dft", "known_error": "In our tests on 54 crystals with direct gaps over 1.2 eV, it missed the refractive index measured below the gap by 3% on average, while Abbe numbers were about a quarter too high, and absorption near the edge was often only half the measured."}, "notes": ["The remaining notes are on the crystal's structure and ground state.", "The gap in r²SCAN is typically 20 to 30% too narrow, by our tests."], "structure": {"cell": {"a": 11.175, "b": 9.969, "c": 5.471, "beta": 93.51}, "sites": [["Sr", "8f", 0.2138, 0.1091, 0.2851], ["Sn", "4e", 0, 0.42, 0.25], ["Sn", "4e", 0, 0.7651, 0.25], ["O", "8f", 0.0964, 0.4242, 0.9306], ["O", "8f", 0.0985, 0.2858, 0.4524], ["O", "8f", 0.1347, 0.1179, 0.8647]], "relaxed_in": "r²SCAN", "starting_structure": "a calculated one from the Alexandria database"}, "values": {"refractive_index_at_long_wavelengths": 1.84, "electronic_permittivity": 3.38, "refractive_index_at_589_nm": 1.87, "refractive_index_at_589_nm_by_polarisation": {"along a": 1.85, "along b": 1.87, "perpendicular to the ab plane": 1.88}, "birefringence_at_long_wavelengths": 0.03, "birefringence_at_589_nm": 0.032, "abbe_number": 36, "onset_of_direct_absorption_at_1_per_μm_eV": 4.24, "onset_above_band_gap_eV": 0.23, "onset_of_direct_absorption_at_10_per_μm_eV": 5.26, "direct_absorption_at_589_nm_per_μm": 0, "efficiency_of_an_ideal_solar_cell_0.5_μm_thick_by_direct_absorption_percent": 0.0}, "ground_state": {"method": "r²SCAN", "program": "dft", "energy_above_hull_meV_per_atom": 116, "magnetic_order": "none"}, "notes_on_the_results": {"notes": ["Every transition is moved up by 0.97 eV, which makes the least direct gap 4.08 eV, as in HSE06. The band gap in HSE06 is 4.01 eV, and without phonons nothing is absorbed between the two.", "The transition across r²SCAN's least direct gap, at Γ, is weak: its Kane energy 2|p|²/m is 0.58 eV, as a mean over polarisations. The first transition at that point whose mean Kane energy is 1 eV or more lies 0.95 eV higher.", "Some polarisation reaches 1 per μm at 4.11 eV, and at 4.33 eV all of them do, a spread of 0.22 eV. The first polarisation lies at 36° from c and the last at 31° from a, 81° apart.", "Up to 11 eV, the mean ε₂, smoothed by 0.1 eV, has a peak of 4.5 at 9.0 eV.", "The onsets share the error of HSE06's gap. In our tests on crystals other than halides to which it gave 4 to 6 eV, HSE06 missed 14 measured band gaps by 0.4 eV on average, nearly always too narrow, and 28 edges of absorption by as much, either way.", "The remaining notes are on the crystal's structure and ground state.", "The crystal lies 116 meV per atom above another structure of this formula, a measured one (COD 9014162) in space group Pnma."]}, "run_times": {"this_property": ["HSE06 single point with band energies (20 atoms, 16 k-points, bands at 1 k-point): 12 s on 16 vCPUs (AMD EPYC).", "r²SCAN single point with independent-particle optics (20 atoms, 54 k-points, 168 bands, k·p interpolation between the k-points): 1.9 min on 4 vCPUs (Intel Xeon).", "r²SCAN single point with independent-particle optics (20 atoms, 54 k-points, 1 k-point for the optics, 53 empty bands): 38 s on 4 vCPUs (Intel Xeon).", "Together these used 13 vCPU-minutes."]}}